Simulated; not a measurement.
{"formula": "TiNi2Cu2", "space_group": "Immm", "property": "optical response and colour of a metal", "method": {"name": "r²SCAN", "program": "dft", "known_error": "In our tests on 21 metals, its reflectance near 633 nm missed the measured one by 4 percentage points in the median, but by 19 to 28 in copper, TiN and AuAl₂, and in an earlier test by 38 in VN."}, "notes": ["The spectrum is that of independent particles, without local fields or spin–orbit coupling. The free electrons' damping isn't calculated, but taken as 0.1 eV. The transitions between bands are smeared by 0.1 eV, and their lifetimes, which would smooth peaks and dips, are left out.", "A reflectance is a flat surface's at normal incidence, and the colour is that of its mirror reflection in daylight. They and ε are means over polarisations. The film is free-standing and has that mean ε, and the sunlight is AM1.5G. The sphere is far smaller than the wavelength, and a value for a range is a mean over photon energy. The dip is the lowest clear local minimum from 390 to 750 nm, and its place is only rough.", "r²SCAN puts the filled d bands of Cu too high, so any transitions from them begin too low, in a true metal by some tenths of an eV.", "The lowest plasmon is taken as the first energy at which ε₁ rises through zero with an ε₂ under 2, or under 5 if that zero is sharp. The strongest peak of energy loss can lie far higher. Over 8 eV ε₁ often grazes zero, so the plasmon can be many eV wide, and another zero could have counted. Its energy hasn't been tested against measurement."], "values": {"unscreened_plasma_energy_of_free_electrons_eV": 4.28, "least_unscreened_plasma_energy_over_polarisations_eV": 3.7, "polarisation_of_plasmon_and_onset": "along b", "lowest_plasmon_eV": 13.4, "interband_onset_eV": null, "reflectance_percent": {"450 nm": 57, "550 nm": 56, "633 nm": 55, "650 nm": 55}, "permittivity_at_633_nm": {"ε1": 3.4, "ε2": 25}, "dip_in_reflectance": {"wavelength_nm": 600, "reflectance_percent": 54}, "interband_ε2": {"0.5 eV": 55, "0.75 eV": 39, "1 eV": 32, "1.25 eV": 25, "1.5 eV": 25, "2 eV": 25, "3 eV": 20, "5 eV": 8.6}, "colour_CIELAB": {"L*": 79, "a*": -1, "b*": -2, "C*": 2}, "sunlight_absorbed_by_an_opaque_piece_percent": 41, "daylight_through_a_10_nm_film_percent": 18, "width_of_hyperbolic_range_eV": 0.0, "absorption_of_a_small_sphere_in_water_um2_per_um3": {"400 to 700 nm": 11, "700 to 1350 nm": 5.1}, "mean_interband_ε2_from_800_to_2500_nm": 33}, "structure": {"cell": {"a": 2.91, "b": 3.082, "c": 13.297}, "sites": [["Ti", "2a", 0, 0, 0], ["Ni", "4i", 0, 0, 0.3995], ["Cu", "4i", 0, 0, 0.2035]], "relaxed_in": "r²SCAN", "starting_structure": "a calculated one from the Alexandria database"}, "ground_state": {"method": "r²SCAN", "program": "dft", "energy_above_hull_meV_per_atom": 82, "magnetic_order": "none"}, "notes_on_the_results": {"notes": ["The free electrons' plasma energy is 4.28 eV (4.4 along a, 4.7 along b and 3.7 along c). The plasmon is given for light polarised along b, where the crystal conducts best. That polarisation's ε₁ first rises through zero at 1.57 eV, but with an ε₂ of 21 that is too damped to count as a plasmon. The lowest zero that is sharp, or has little loss, is the plasmon at 13.40 eV.", "For light polarised along b, the ε₂ of the transitions between bands is already over 1 at 0.3 eV, the lowest energy that is looked at, so no onset is given. A clear window, in which it stays under 1 just above the plasmon, is looked for only where the plasmon lies under 5 eV.", "At 633 nm, by axis, ε is 4.2 + 18i along a, 4.2 + 23i along b and 1.7 + 35i along c. Depending on the polarisation, it reflects 49% along a, 53% along b and 62% along c, a contrast of 13 points.", "The absorption of a small sphere of it in water has no strong, clear peak between 0.5 and 5 eV, but rises to 61 μm² per μm³ by 5 eV. The sphere's plasmon needs ε₁ near −3.5 and a small ε₂.", "From 0.59 eV to 1.57 eV, ε₁ is negative for one polarisation and positive for another, and that is the widest of several such stretches. But to count as hyperbolic it has to be larger in size than ε₂ in both, and no such range is 0.05 eV wide. Within that stretch it comes nearest at 1.21 eV, where ε is −5.9 + 23i along a, −8.4 + 26i along b and 10 + 31i along c."]}, "run_times": {"this_property": ["r²SCAN single point with independent-particle optics (5 atoms, 1,125 k-points, 80 bands, k·p interpolation between the k-points): 68 s on 4 vCPUs (AMD EPYC)."]}}